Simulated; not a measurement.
{"formula": "GaAs", "space_group": "F-43m", "property": "an insulator's onset of absorption, refractive index and limiting solar efficiency", "method": {"name": "an absorption spectrum, starting from the crystal as relaxed in r²SCAN", "program": "dft", "settings": {"gap": "own", "wavelength": 589, "thickness": 500}, "run_in": "r²SCAN", "by_quantity": ["optical gap: r²SCAN with independent particles and r²SCAN's gap, where absorption reaches 1 per μm", "birefringence: r²SCAN with independent particles and r²SCAN's gap, at long wavelengths; in size", "electronic permittivity: r²SCAN with independent particles and r²SCAN's gap", "refractive index: r²SCAN with independent particles and r²SCAN's gap, at long wavelengths"], "in_general": "Direct transitions are summed as independent particles, usually on r²SCAN's bands, and all are moved by one shift, to the chosen method's least direct gap. Excitons, local fields, phonons and spin–orbit coupling are left out. Abbe numbers are typically a quarter too high, and absorption near the edge is often only half the measured. The DFT code gives the shifted dielectric function and the gap's transitions, from few k-points, since it interpolates by k·p theory. Our own scripts work out the absorption, indices, Kane energy and a film's limiting efficiency under NREL's ASTM G173 spectrum."}, "structure": {"cell": {"a": 5.666}, "sites": [["Ga", "4a", 0, 0, 0], ["As", "4c", 0.25, 0.25, 0.25]], "relaxed_in": "r²SCAN", "starting_structure": "a measured one from the Crystallography Open Database"}, "values": {"photon_energy_at_which_absorption_reaches_1_per_μm_in_eV": 1.06, "height_of_the_onset_of_absorption_above_the_band_gap_in_eV": 0.1, "Kane_energy_of_the_transition_across_the_least_direct_gap_in_eV": 18.4, "spread_of_the_onset_of_absorption_between_polarisations_in_eV": 0, "absorption_coefficient_at_589_nm_in_per_μm": 6.35, "limiting_solar_efficiency_of_a_film_500_nm_thick_in_%": 27.4, "refractive_index_at_589_nm": 4.07, "refractive_index_at_589_nm_if_that_lies_below_the_direct_gap": null, "long-wave_refractive_index_by_independent_particles": 3.42, "electronic_permittivity_by_independent_particles": 11.66, "birefringence_at_589_nm": 0, "birefringence_at_589_nm_if_that_lies_below_the_direct_gap": null, "long-wave_birefringence_by_independent_particles": 0, "Abbe_number": null}, "notes_on_the_results": {"notes": ["Optical spectrum by independent particles, in the DFT code with r²SCAN, without excitons, local fields, phonons or spin–orbit coupling. The least direct gap is the same as in r²SCAN, 0.96 eV. That is also its band gap.", "The transition across r²SCAN's least direct gap, at Γ, is allowed: its Kane energy 2|p|²/m is 18.40 eV, as a mean over polarisations. That is summed over the 3 transitions within about 0.03 eV of the lowest.", "Averaged over polarisations, absorption reaches 1 per μm (10⁴ cm⁻¹) at 1.06 eV, which is 0.10 eV above the band gap of 0.96 eV, and 10 per μm at 2.33 eV. At 589 nm (2.10 eV) it is 6.3 per μm.", "Up to 8 eV, the mean ε₂ has peaks of 14 at 2.7 eV, 32 at 4.6 eV and 11 at 6.1 eV.", "With the ions held, the mean permittivity is 11.66 in the static limit, for a long-wave index of 3.42. At 589 nm the refractive index is 4.07. That photon's energy lies above the direct gap, so the index there is the real part of a complex one, and can change fast with the wavelength. The index rises by 0.9155 from 656 to 486 nm, for an Abbe number of 3.4, which doesn't count, since the crystal absorbs at or near those wavelengths.", "Sunlight (AM1.5G) offers 50.3 mA/cm² above the band gap of 0.96 eV, of which a film 500 nm thick on a mirror, with no reflection at its front, absorbs 44.5. With only the radiative loss of a perfect absorber with that gap, the film's efficiency would be 27.4%."]}, "run_times": {"this_calculation": ["r²SCAN single point with independent-particle optics, 2 runs (2 atoms, 9×9×9 k-mesh): 3 s (1 k-point for the optics, 4 empty bands) and 7 s (10 empty bands) on 4 vCPUs (Intel Xeon)."]}}